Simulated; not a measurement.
{"formula": "YCu2ZnGa", "space_group": "Imm2", "property": "relaxed structure and formation energy", "method": {"name": "r²SCAN", "program": "dft", "known_error": "On alloys and other crystals with few anions or none in our tests, it missed measured formation enthalpies by 0.05 eV per atom and volumes by 1.5% on average. Its competing phases and elements may have used any of our builds. Put on one zero, their energies agreed within 0.13 meV per atom in nine of ten, but about one magnetic run in fifty ended in another state."}, "notes": ["A learned potential took the relaxation's first steps, and DFT finished it. No distortion of lower symmetry was looked for, except any that an order of spins or orbitals brings, so the crystal may be unstable against one.", "The hull is built from a list of measured and predicted phases of these elements, in the same method. Most of those were relaxed by a learned potential and then loosely by DFT, which in a few left the potential's cell as it was.", "In our tests the cohesive energies of 22 transition metals missed by 0.4 eV per atom on average, and a compound carries its elements' errors in proportion.", "The states at the Fermi level are averaged over about 0.1 eV.", "A label such as Cu1 counts that element's sites, in the structure's order.", "The formation energy is relative to hcp Y (ferromagnetic in r²SCAN, unlike the real metal; the moments lower that metal by about 40 meV per Y atom), fcc Cu, hcp Zn and α-Ga.", "Our list of phases has no other structure of this formula, so none was compared."], "structure": {"cell": {"a": 4.108, "b": 3.967, "c": 10.31}, "sites": [["Y", "2a", 0, 0, 0], ["Cu", "2a", 0, 0, 0.3894], ["Cu", "2b", 0, 0.5, 0.7569], ["Zn", "2b", 0, 0.5, 0.2559], ["Ga", "2a", 0, 0, 0.6185]], "relaxed_in": "r²SCAN", "before_relaxation": {"source": "a calculated one from the Alexandria database", "space_group": "Imm2", "cell": {"a": 3.956, "b": 3.957, "c": 11.033}, "sites": [["Y", "2a", 0, 0, 0], ["Cu", "2a", 0, 0, 0.3982], ["Cu", "2b", 0, 0.5, 0.7563], ["Zn", "2b", 0, 0.5, 0.2634], ["Ga", "2a", 0, 0, 0.6168]]}}, "values": {"formation_energy_eV_per_atom": -0.34, "energy_above_hull_meV_per_atom": 84, "cohesive_energy_eV_per_atom": 3.58, "band_gap_eV": 0.0, "states_at_fermi_level_per_eV_per_atom": 0.54, "unenhanced_sommerfeld_coefficient_mJ_per_K2_per_mol_of_atoms": 1.27, "density_g_per_cm3": 6.94, "volume_Å3_per_atom": 16.8, "magnetic_order": "none", "dimensions_of_bonding": 3, "is_polar": true, "nearest_neighbours_Å": {"Cu–Ga": 2.36, "Cu–Zn": 2.41, "Y–Cu": 3.07}, "neighbours": {"Y": "8 Cu (4 at 3.07, 2 at 3.20 and 2 at 3.35 Å), 4 Ga at 3.11 Å and 4 Zn (2 at 3.25 and 2 at 3.30 Å)", "Cu1": "1 Ga at 2.36 Å, 2 Zn at 2.41 Å, 2 Cu at 2.47 Å and 4 Y at 3.07 Å", "Cu2": "2 Ga at 2.44 Å, 2 Cu at 2.47 Å, 4 Zn at 2.86 Å and 4 Y (2 at 3.20 and 2 at 3.35 Å) [distorted cuboctahedron]", "Zn": "6 Cu (2 at 2.41 and 4 at 2.86 Å), 2 Ga at 2.50 Å and 4 Y (2 at 3.25 and 2 at 3.30 Å) [distorted cuboctahedron]", "Ga": "3 Cu (1 at 2.36 and 2 at 2.44 Å), 2 Zn at 2.50 Å and 4 Y at 3.11 Å"}, "shortest_distances_of_other_pairs_Å": {"Y–Y": 3.97, "Zn–Zn": 3.97, "Ga–Ga": 3.97}, "lowest_mixture_of_other_formulas": [{"formula": "Y2Cu7Ga3", "space_group": "P2/m", "share_of_atoms": 0.533, "formation_energy_eV_per_atom": -0.37, "structure_is_by_analogy": true}, {"formula": "YCu2Zn3", "space_group": "P6/mmm", "share_of_atoms": 0.267, "formation_energy_eV_per_atom": -0.342, "structure_is_by_analogy": true}, {"formula": "YZnGa", "space_group": "P6_3mc", "share_of_atoms": 0.2, "formation_energy_eV_per_atom": -0.677, "structure_is_by_analogy": true}], "energy_above_that_mixture_meV_per_atom": 84}, "notes_on_the_results": {"notes": ["Without a learned potential's first steps, DFT ends in a similar structure, which isn't clearly lower.", "No lower state came from starting with parallel or opposed spins."]}, "run_times": {"relaxation_and_ground_state": ["The learned potential PET-MAD, first guess at the structure, which DFT may not use (5 atoms): 11 s on 4 vCPUs (AMD EPYC).", "r²SCAN single point, 20 runs: from 8 s (5 atoms, 120 k-points, spin-polarised) to 33 s (5 atoms, 1,125 k-points) on 4 vCPUs, summing to 5.6 min.", "r²SCAN single point, 6 runs (10 atoms, spin-polarised, light settings): from 11 s (216 k-points) to 18 s (240 k-points) on 16 vCPUs (AMD EPYC), summing to 92 s.", "r²SCAN relaxation, 3 runs (5 atoms): from 19 s (200 k-points, 5 steps) to 40 s (480 k-points, 8 steps) on 4 vCPUs (Intel Xeon), summing to 93 s.", "r²SCAN relaxation, 2 runs (5 atoms, 1,125 k-points, 8 steps): 20 to 27 s each on 16 vCPUs (AMD EPYC).", "r²SCAN single point with band energies (5 atoms, 576 k-points, bands at 408 k-points): 29 s on 4 vCPUs (AMD EPYC).", "Together these used 68 vCPU-minutes."]}}